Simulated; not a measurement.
{"formula": "NbAl2", "space_group": "Cmcm", "property": "optical response and colour of a metal", "method": {"name": "r²SCAN", "program": "dft", "known_error": "In our tests on 21 metals, its reflectance near 633 nm missed the measured one by 4 percentage points in the median, but by 19 to 28 in copper, TiN and AuAl₂, and in an earlier test by 38 in VN."}, "notes": ["The spectrum is that of independent particles, without local fields or spin–orbit coupling. The free electrons' damping isn't calculated, but taken as 0.1 eV. The transitions between bands are smeared by 0.1 eV, and their lifetimes, which would smooth peaks and dips, are left out.", "A reflectance is a flat surface's at normal incidence, and the colour is that of its mirror reflection in daylight. They and ε are means over polarisations. The film is free-standing and has that mean ε, and the sunlight is AM1.5G. The sphere is far smaller than the wavelength, and a value for a range is a mean over photon energy.", "The lowest plasmon is taken as the first energy at which ε₁ rises through zero with an ε₂ under 2, or under 5 if that zero is sharp. The strongest peak of energy loss can lie far higher. Over 8 eV ε₁ often grazes zero, so the plasmon can be many eV wide, and another zero could have counted. Its energy hasn't been tested against measurement."], "structure": {"cell": {"a": 3.885, "b": 13.351, "c": 3.775}, "sites": [["Nb", "4c", 0, 0.0875, 0.25], ["Al", "4c", 0, 0.4235, 0.25], ["Al", "4c", 0, 0.7503, 0.25]], "relaxed_in": "r²SCAN", "starting_structure": "a calculated one from the Alexandria database"}, "values": {"unscreened_plasma_energy_of_free_electrons_eV": 4.13, "least_unscreened_plasma_energy_over_polarisations_eV": 3.32, "polarisation_of_plasmon_and_onset": "along c", "lowest_plasmon_eV": 17.75, "interband_onset_eV": null, "reflectance_percent": {"450 nm": 47, "550 nm": 51, "633 nm": 51, "650 nm": 51}, "permittivity_at_633_nm": {"ε1": 6.9, "ε2": 18}, "interband_ε2": {"0.5 eV": 36, "0.75 eV": 33, "1 eV": 24, "1.25 eV": 19, "1.5 eV": 19, "2 eV": 18, "3 eV": 13, "5 eV": 15}, "colour_CIELAB": {"L*": 76, "a*": 0, "b*": 4, "C*": 4}, "sunlight_absorbed_by_an_opaque_piece_percent": 47, "daylight_through_a_10_nm_film_percent": 24, "width_of_hyperbolic_range_eV": 0.0, "absorption_of_a_small_sphere_in_water_um2_per_um3": {"400 to 700 nm": 13, "700 to 1350 nm": 5.3}, "mean_interband_ε2_from_800_to_2500_nm": 25}, "ground_state": {"method": "r²SCAN", "program": "dft", "energy_above_hull_meV_per_atom": 77, "magnetic_order": "none"}, "notes_on_the_results": {"notes": ["The free electrons' plasma energy is 4.13 eV (3.3 along a, 3.4 along b and 5.3 along c). The plasmon is given for light polarised along c, where the crystal conducts best. That polarisation's ε₁ first rises through zero at 2.38 eV, but with an ε₂ of 10 that is too damped to count as a plasmon. The lowest zero that is sharp, or has little loss, is the plasmon at 17.75 eV.", "Up to 8 eV, the mean ε₂ of the transitions between bands has a local peak of 16 at 4.2 eV. For light polarised along c, the ε₂ of the transitions between bands is already over 1 at 0.3 eV, the lowest energy that is looked at, so no onset is given. A clear window, in which it stays under 1 just above the plasmon, is looked for only where the plasmon lies under 5 eV.", "At 633 nm, by axis, ε is 18 + 16i along a, 6.9 + 23i along b and −4.3 + 15i along c. Depending on the polarisation, it reflects 46% along a, 52% along b and 56% along c, a contrast of 9 points by the unrounded values.", "The absorption of a small sphere of it in water has no strong, clear peak between 0.5 and 5 eV, but rises to 32 μm² per μm³ by 5 eV. The sphere's plasmon needs ε₁ near −3.5 and a small ε₂.", "From 0.59 eV to 2.37 eV, ε₁ is negative for one polarisation and positive for another, and that is the widest of several such stretches. But to count as hyperbolic it has to be larger in size than ε₂ in both, and no such range is 0.05 eV wide. Within that stretch it comes nearest at 1.15 eV, where ε is 7.9 + 13i along a, 5.8 + 28i along b and −13 + 22i along c.", "The remaining notes are on the crystal's structure and ground state.", "Another structure of this formula, one from Alexandria in space group I4_1/amd, lies 27 meV per atom below the crystal."]}, "run_times": {"this_property": ["r²SCAN single point with independent-particle optics (6 atoms, 576 k-points, 288-point k-mesh for the optics, 60 bands, k·p interpolation between the k-points): 50 s on 4 vCPUs (Intel Xeon)."]}}